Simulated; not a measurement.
{"material": "Os on InGaP₂(110)", "family": "semiconductors under one contact", "design": {"semiconductor": "InGaP2", "face": "(110)", "contact": "Os"}, "name": "Os on InGaP₂(110)", "semiconductor": "InGaP2", "semiconductor_face": "(110)", "contact": "Os", "contact_structure": "hcp", "contact_space_group": "P6_3/mmc", "spin": "none, so any magnetic order is left out", "terminating_element": null, "segregated_element": null, "method": "Periodic cells of alternating semiconductor and contact, each with two interfaces and its own orientation of the contact, which takes the strain. The learned potential PET-MAD chose each cell's endings and arrangement. Our DFT code then relaxed all but the semiconductor's middle in r²SCAN (PAW, 480 eV). A barrier joins r²SCAN's Fermi level to the bulk's HSE06 band edges through the electrostatic potential in that middle, with spin–orbit coupling in the valence edge. It and the interface energy are means of the cell's two interfaces. The interface energy is against the bulk semiconductor and the strained contact, whose strain energy is the learned potential's, at the chemical potentials given, which are in the middle of any range that is left free, and against the pure element for any added atoms. That with no reservoir has each cell at the potentials that favour it least, of those that the two crystals allow with the difference between the two mixed elements held as given. A relaxation has settled once its forces are under 0.12 eV/Å and the next step promises under 0.03 eV, or once they are under 0.35 eV/Å and two steps have gained under 0.03 eV.", "check_against_measurements": {"summary": "The calculated electron barriers were compared with 84 published values, for cleanly laid metals and a few silicides on 16 semiconductors, and their difference between two semiconductors under one contact was 0.42 eV off (root mean square), or 0.38 eV without two partly finished cases. Diamond, SiC, GaN and ZnO were then set aside, as their barriers had been 0.6 to 1.2 eV off in separate checks of changing the contact, and on the other eleven it was 0.30 eV off, against 0.58 eV for predicting none, with barriers that were 0.16 eV too low on average, and nearly 0.4 eV on ZnS, ZnTe and CdTe. The difference between two contacts on one III–V crystal was worse than predicting none, and so was that between two nitrides or other such compounds on Si or Ge. On Ge, counting a later comparison, six of the seven contacts that were calculated under 0.35 eV measure 0.49 to 0.60. The ordered alloys, InAs, GaSb, AlSb, AlP, BP, BAs, BeTe, CdSe, the polar faces of CdS, compound contacts on any of these but Si and Ge, hole barriers, interface energies and the effect of changing the face are unchecked.", "properties": {"electron barrier": {"bar": "missed, with an error in a change of 0.42 eV, against a bar of 0.40 and 1.50 for predicting no change, once two partly finished cases are counted", "least_change_taken_as_resolved": "0.45 eV"}}, "failed": {"a barrier's change between two contacts on one III–V crystal": "an error in a change of 0.22 eV, against a bar of 0.40 and 0.17 for predicting no change", "a barrier's change between two nitrides or other such compounds on Si or Ge": "an error in a change of 0.36 eV, against a bar of 0.40 and 0.26 for predicting no change"}}, "notes": ["every interface is clean and at 0 K; the search lets the outer 3 to 4 Å of each crystal mix, which for a reactive metal can take up most or all of the contact, as that may be only 11 Å thick", "the search is short and can miss the lowest arrangement, and the barriers have no image lowering or band bending", "the k-mesh is shifted to leave out the zone's centre, so states at a band's very edge aren't sampled; a negative barrier means that the Fermi level lies in the band, and its size is rough", "VASP supplied the band edges' small steps from the k-mesh to the true extrema, and the spin–orbit shift", "the two mixed elements' chemical potentials differ as the energies of formation of InP and GaP do, or as nearly as the contact allows", "InGaP₂ is an ordered crystal, which stands for the alloy with equal parts"], "electron_barrier_eV": 0.43, "hole_barrier_eV": 1.3, "hse06_band_gap_eV": 1.73, "interface_energy_J_per_m2": 1.72, "interface_energy_with_no_reservoir_J_per_m2": 1.76, "values_are": "means over the cells", "cells_without_a_result": 0, "barrier_standard_error_eV": 0.13, "barrier_standard_error_is": "from the difference between a cell's two interfaces", "chemical_potentials_against_the_elements_eV": {"In": -0.35, "Ga": -0.64, "P": -0.35, "Os": 0.0}, "cells": [{"contact_face": "(0001)", "contact_strains_percent": [0.8, -4.6], "area_angstrom2": 68.6, "formula": "Ga24In22Os86P45", "electron_barrier_eV": 0.51, "hole_barrier_eV": 1.22, "interface_energy_J_per_m2": 1.7, "rough_electron_barriers_at_the_semiconductors_upper_and_lower_faces_from_the_field_in_its_middle_eV": [0.21, 0.81], "k_mesh": [4, 4, 1], "largest_force_eV_per_angstrom": 0.094, "relaxation_settled": true, "thickest_mixed_layer_angstrom": 0.2, "contact_atoms": 86, "contact_atoms_over_3.6_angstrom_from_the_semiconductors": 60, "structure_from_the_learned_potential": {"lattice_angstrom": [[4.002, 5.714, 0.0], [-8.004, 5.714, 0.0], [4.498, -0.931, 47.512]], "species": ["Os", "Os", "Os", "Os", "Os", "Os", "Os", "Os", "Os", "Os", "Os", "Os", "Os", "Os", "Os", "Os", "Os", "Os", "Os", "Os", "Os", "Ga", "P", "P", "P", "Ga", "Ga", "P", "In", "In", "In", "P", "P", "P", "P", "P", "Ga", "Ga", "Ga", "In", "In", "In", "P", "P", "P", "Ga", "P", "Ga", "P", "Ga", "P", "P", "In", "P", "In", "P", "In", "Ga", "P", "Ga", "P", "Ga", "P", "P", "In", "P", "In", "P", "In", "Ga", "P", "Ga", "P", "Ga", "P", "P", "In", "P", "In", "P", "In", "Ga", "P", "Ga", "P", "Ga", "P", "P", "P", "P", "In", "In", "In", "Ga", "Ga", "Ga", "P", "P", "P", "P", "P", "P", "In", "In", "In", "In", "Ga", "Ga", "P", "P", "P", "Os", "Os", "Os", "Ga", "Os", "Os", "Os", "Os", "Os", "Os", "Os", "Os", "Os", "Os", "Os", "Os", "Os", "Os", "Os", "Os", "Os", "Os", "Os", "Os", "Os", "Os", "Os", "Os", "Os", "Os", "Os", "Os", "Os", "Os", "Os", "Os", "Os", "Os", "Os", "Os", "Os", "Os", "Os", "Os", "Os", "Os", "Os", "Os", "Os", "Os", "Os", "Os", "Os", "Os", "Os", "Os", "Os", "Os", "Os", "Os", "Os", "Os", "Os", "Os", "Os", "Os"], "cartesian_positions_angstrom": [[2.916, 4.757, -18.259], [-2.55, 9.433, -18.245], [-1.836, 4.229, -18.214], [-0.005, 8.363, -18.207], [-6.925, 6.282, -18.165], [-2.181, 6.83, -18.186], [-1.46, 1.622, -18.178], [-4.362, 5.258, -18.182], [0.73, 3.156, -18.171], [0.359, 5.77, -18.175], [-4.746, 7.865, -18.166], [-0.303, 4.334, -16.104], [-4.965, 3.854, -16.081], [-3.166, 8.084, -16.07], [-5.723, 9.085, -16.045], [-2.502, 2.87, -16.042], [-2.774, 5.437, -16.032], [1.896, 5.89, -16.015], [-0.611, 6.984, -15.977], [-5.35, 6.437, -15.974], [0.138, 1.781, -15.864], [-3.54, 10.598, -15.804], [-1.596, 1.664, -14.257], [-6.188, 7.721, -14.223], [-2.226, 7.005, -14.214], [0.302, 5.562, -13.973], [-4.29, 5.199, -13.977], [-3.964, 10.276, -12.16], [-1.939, 2.898, -12.025], [-2.183, 8.518, -12.016], [-5.892, 8.719, -11.891], [0.037, 4.503, -11.918], [-4.072, 4.269, -11.886], [2.054, 7.033, -10.034], [-5.998, 7.015, -10.024], [-2.031, 6.991, -10.004], [-3.966, 11.351, -10.068], [-4.022, 5.692, -9.944], [0.018, 5.79, -9.935], [-1.98, 2.858, -8.009], [-2.028, 8.569, -8.003], [-5.985, 8.568, -8.006], [-4.002, 10.138, -8.009], [0.018, 4.416, -7.997], [-4.007, 4.377, -7.979], [-4.002, 5.714, -6.003], [-2.001, 7.021, -6.003], [4.002, 5.714, -6.003], [-6.003, 7.021, -6.003], [0.0, 5.714, -6.003], [2.001, 7.021, -6.003], [-4.002, 4.406, -4.002], [-2.001, 8.57, -4.002], [-4.002, 10.119, -4.002], [2.001, 2.857, -4.002], [0.0, 4.406, -4.002], [-2.001, 2.857, -4.002], [-4.002, 5.714, -2.001], [-2.001, 7.021, -2.001], [4.002, 5.714, -2.001], [-6.003, 7.021, -2.001], [0.0, 5.714, -2.001], [2.001, 7.021, -2.001], [-4.002, 4.406, 0.0], [-2.001, 8.57, 0.0], [-4.002, 10.119, 0.0], [2.001, 2.857, 0.0], [0.0, 4.406, 0.0], [-2.001, 2.857, 0.0], [-4.002, 5.714, 2.001], [-2.001, 7.021, 2.001], [4.002, 5.714, 2.001], [-6.003, 7.021, 2.001], [0.0, 5.714, 2.001], [2.001, 7.021, 2.001], [-4.002, 4.406, 4.002], [-2.001, 8.57, 4.002], [-4.002, 10.119, 4.002], [2.001, 2.857, 4.002], [0.0, 4.406, 4.002], [-2.001, 2.857, 4.002], [-4.002, 5.714, 6.003], [-2.001, 7.021, 6.003], [4.002, 5.714, 6.003], [-6.003, 7.021, 6.003], [0.0, 5.714, 6.003], [2.001, 7.021, 6.003], [-0.011, 4.38, 7.977], [-4.007, 10.093, 7.992], [-3.995, 4.408, 8.004], [-1.991, 8.569, 7.999], [-2.011, 2.841, 8.004], [-6.011, 8.552, 8.006], [-0.029, 5.677, 9.936], [-4.029, 11.408, 9.949], [-3.97, 5.732, 9.964], [1.97, 6.963, 10.008], [-6.018, 6.971, 10.025], [-1.986, 7.034, 10.045], [-0.026, 4.335, 11.884], [-3.933, 4.398, 11.921], [-4.041, 10.062, 11.917], [-1.967, 8.623, 12.019], [-6.024, 8.49, 12.027], [-1.986, 2.709, 12.055], [-0.95, 5.522, 13.907], [-3.887, 5.189, 14.136], [-4.34, 10.657, 14.162], [-1.314, 1.624, 14.338], [-5.829, 7.652, 14.418], [-1.35, 8.144, 14.469], [0.448, 1.744, 15.983], [-4.909, 6.384, 16.159], [-5.237, 9.032, 16.189], [0.203, 4.294, 16.198], [2.301, 5.884, 16.201], [-0.208, 6.88, 16.208], [-4.6, 3.785, 16.218], [-2.443, 5.347, 16.234], [-2.065, 2.78, 16.231], [-2.801, 7.978, 16.276], [-3.107, 10.574, 16.296], [-0.122, 0.361, 18.334], [1.331, 7.079, 18.353], [-5.947, 7.616, 18.352], [-1.215, 8.121, 18.382], [-5.557, 5.016, 18.378], [-3.406, 6.567, 18.385], [-0.482, 2.934, 18.372], [-3.043, 3.975, 18.402], [-0.857, 5.524, 18.405], [-3.764, 9.177, 18.406], [1.708, 4.485, 18.431], [-4.599, 3.809, 20.577], [-4.966, 6.411, 20.567], [0.499, 1.733, 20.555], [-2.043, 2.767, 20.565], [-2.774, 7.965, 20.581], [-5.326, 8.998, 20.572], [0.132, 4.327, 20.56], [-2.415, 5.37, 20.582], [-3.14, 10.571, 20.574], [2.322, 5.89, 20.567], [-0.229, 6.926, 20.574], [-5.582, 5.014, 22.756], [-5.946, 7.609, 22.757], [-0.485, 2.934, 22.756], [-3.033, 3.971, 22.754], [-3.762, 9.168, 22.756], [1.695, 4.493, 22.758], [-0.85, 5.531, 22.76], [-3.401, 6.571, 22.759], [-0.122, 0.339, 22.753], [1.332, 7.088, 22.749], [-1.215, 8.127, 22.761], [-4.599, 3.811, 24.938], [-4.959, 6.407, 24.945], [0.497, 1.731, 24.938], [-2.05, 2.77, 24.936], [-2.78, 7.964, 24.944], [-5.325, 9.005, 24.942], [0.131, 4.332, 24.944], [-2.414, 5.37, 24.938], [-3.142, 10.561, 24.94], [2.316, 5.889, 24.938], [-0.232, 6.926, 24.948], [-5.586, 5.018, 27.128], [-5.946, 7.607, 27.124], [-0.483, 2.934, 27.117], [-3.032, 3.978, 27.118], [-3.76, 9.162, 27.126], [1.693, 4.499, 27.12], [-0.859, 5.532, 27.138], [-3.396, 6.565, 27.142], [-0.126, 0.332, 27.122], [1.326, 7.089, 27.123], [-1.22, 8.125, 27.128]]}, "structure_relaxed_in_r2scan": {"lattice_angstrom": [[4.002, 5.714, 0.0], [-8.004, 5.714, 0.0], [4.523, -0.922, 47.492]], "species": ["Os", "Os", "Os", "Os", "Os", "Os", "Os", "Os", "Os", "Os", "Os", "Os", "Os", "Os", "Os", "Os", "Os", "Os", "Os", "Os", "Os", "Ga", "P", "P", "P", "Ga", "Ga", "P", "In", "In", "In", "P", "P", "P", "P", "P", "Ga", "Ga", "Ga", "In", "In", "In", "P", "P", "P", "Ga", "P", "Ga", "P", "Ga", "P", "P", "In", "P", "In", "P", "In", "Ga", "P", "Ga", "P", "Ga", "P", "P", "In", "P", "In", "P", "In", "Ga", "P", "Ga", "P", "Ga", "P", "P", "In", "P", "In", "P", "In", "Ga", "P", "Ga", "P", "Ga", "P", "P", "P", "P", "In", "In", "In", "Ga", "Ga", "Ga", "P", "P", "P", "P", "P", "P", "In", "In", "In", "In", "Ga", "Ga", "P", "P", "P", "Os", "Os", "Os", "Ga", "Os", "Os", "Os", "Os", "Os", "Os", "Os", "Os", "Os", "Os", "Os", "Os", "Os", "Os", "Os", "Os", "Os", "Os", "Os", "Os", "Os", "Os", "Os", "Os", "Os", "Os", "Os", "Os", "Os", "Os", "Os", "Os", "Os", "Os", "Os", "Os", "Os", "Os", "Os", "Os", "Os", "Os", "Os", "Os", "Os", "Os", "Os", "Os", "Os", "Os", "Os", "Os", "Os", "Os", "Os", "Os", "Os", "Os", "Os", "Os", "Os", "Os"], "cartesian_positions_angstrom": [[2.909, 4.766, -18.256], [-2.554, 9.442, -18.256], [-1.841, 4.235, -18.221], [-0.022, 8.373, -18.217], [-6.944, 6.287, -18.202], [-2.205, 6.836, -18.21], [-1.476, 1.627, -18.201], [-4.391, 5.258, -18.196], [0.703, 3.163, -18.181], [0.353, 5.763, -18.191], [-4.744, 7.872, -18.189], [-0.31, 4.35, -16.11], [-4.966, 3.844, -16.088], [-3.164, 8.062, -16.094], [-5.734, 9.072, -16.103], [-2.499, 2.851, -16.09], [-2.801, 5.453, -16.031], [1.876, 5.917, -16.028], [-0.615, 6.982, -16.026], [-5.341, 6.461, -16.003], [0.133, 1.8, -15.865], [-3.545, 10.594, -15.822], [-1.61, 1.711, -14.284], [-6.197, 7.73, -14.246], [-2.196, 7.045, -14.232], [0.328, 5.447, -13.994], [-4.294, 5.145, -14.002], [-3.967, 10.291, -12.165], [-1.946, 2.886, -12.016], [-2.19, 8.529, -12.009], [-5.887, 8.721, -11.891], [0.032, 4.488, -11.901], [-4.075, 4.268, -11.882], [2.058, 7.025, -10.025], [-6.001, 7.008, -10.025], [-2.031, 6.99, -10.003], [-3.967, 11.334, -10.069], [-4.024, 5.69, -9.95], [0.021, 5.792, -9.936], [-1.98, 2.857, -8.019], [-2.027, 8.565, -8.015], [-5.987, 8.56, -8.02], [-4.003, 10.133, -7.995], [0.019, 4.416, -7.991], [-4.006, 4.378, -7.975], [-4.002, 5.714, -6.003], [-2.001, 7.021, -6.003], [4.002, 5.714, -6.003], [-6.003, 7.021, -6.003], [0.0, 5.714, -6.003], [2.001, 7.021, -6.003], [-4.002, 4.406, -4.002], [-2.001, 8.57, -4.002], [-4.002, 10.119, -4.002], [2.001, 2.857, -4.002], [0.0, 4.406, -4.002], [-2.001, 2.857, -4.002], [-4.002, 5.714, -2.001], [-2.001, 7.021, -2.001], [4.002, 5.714, -2.001], [-6.003, 7.021, -2.001], [0.0, 5.714, -2.001], [2.001, 7.021, -2.001], [-4.002, 4.406, 0.0], [-2.001, 8.57, 0.0], [-4.002, 10.119, 0.0], [2.001, 2.857, 0.0], [0.0, 4.406, 0.0], [-2.001, 2.857, 0.0], [-4.002, 5.714, 2.001], [-2.001, 7.021, 2.001], [4.002, 5.714, 2.001], [-6.003, 7.021, 2.001], [0.0, 5.714, 2.001], [2.001, 7.021, 2.001], [-4.002, 4.406, 4.002], [-2.001, 8.57, 4.002], [-4.002, 10.119, 4.002], [2.001, 2.857, 4.002], [0.0, 4.406, 4.002], [-2.001, 2.857, 4.002], [-4.002, 5.714, 6.003], [-2.001, 7.021, 6.003], [4.002, 5.714, 6.003], [-6.003, 7.021, 6.003], [0.0, 5.714, 6.003], [2.001, 7.021, 6.003], [-0.009, 4.377, 7.978], [-4.012, 10.09, 7.99], [-3.993, 4.404, 7.999], [-1.993, 8.565, 8.012], [-2.012, 2.831, 8.024], [-6.013, 8.538, 8.027], [-0.028, 5.661, 9.959], [-4.04, 11.384, 9.971], [-3.969, 5.713, 9.978], [1.969, 6.961, 10.02], [-6.025, 6.942, 10.016], [-1.987, 7.019, 10.032], [-0.008, 4.335, 11.912], [-3.947, 4.395, 11.942], [-4.059, 10.037, 11.932], [-1.973, 8.61, 12.006], [-6.028, 8.444, 12.032], [-1.976, 2.725, 12.066], [-0.944, 5.544, 13.92], [-3.886, 5.186, 14.151], [-4.363, 10.613, 14.179], [-1.274, 1.649, 14.353], [-5.826, 7.648, 14.447], [-1.388, 8.169, 14.481], [0.446, 1.77, 15.992], [-4.896, 6.409, 16.184], [-5.244, 9.025, 16.221], [0.197, 4.326, 16.242], [2.316, 5.894, 16.227], [-0.221, 6.922, 16.208], [-4.582, 3.788, 16.214], [-2.452, 5.377, 16.242], [-2.058, 2.783, 16.246], [-2.781, 8.0, 16.306], [-3.126, 10.592, 16.282], [-0.103, 0.376, 18.336], [1.326, 7.101, 18.343], [-5.942, 7.632, 18.365], [-1.208, 8.133, 18.399], [-5.566, 5.032, 18.365], [-3.394, 6.59, 18.393], [-0.48, 2.95, 18.393], [-3.018, 3.992, 18.388], [-0.857, 5.546, 18.417], [-3.758, 9.198, 18.412], [1.708, 4.492, 18.431], [-4.59, 3.82, 20.529], [-4.968, 6.426, 20.529], [0.507, 1.742, 20.546], [-2.048, 2.781, 20.553], [-2.769, 7.977, 20.565], [-5.32, 9.009, 20.566], [0.128, 4.344, 20.546], [-2.416, 5.377, 20.563], [-3.14, 10.582, 20.571], [2.328, 5.904, 20.544], [-0.227, 6.94, 20.563], [-5.571, 5.03, 22.735], [-5.935, 7.624, 22.747], [-0.483, 2.952, 22.749], [-3.027, 3.987, 22.748], [-3.756, 9.183, 22.743], [1.704, 4.51, 22.735], [-0.843, 5.552, 22.752], [-3.398, 6.586, 22.752], [-0.116, 0.357, 22.75], [1.336, 7.105, 22.72], [-1.205, 8.144, 22.759], [-4.593, 3.822, 24.923], [-4.959, 6.422, 24.921], [0.506, 1.745, 24.915], [-2.046, 2.779, 24.918], [-2.774, 7.975, 24.921], [-5.326, 9.016, 24.934], [0.14, 4.344, 24.912], [-2.406, 5.376, 24.918], [-3.138, 10.575, 24.924], [2.316, 5.897, 24.916], [-0.226, 6.94, 24.948], [-5.576, 5.032, 27.106], [-5.931, 7.623, 27.133], [-0.473, 2.956, 27.108], [-3.02, 3.993, 27.105], [-3.746, 9.182, 27.102], [1.697, 4.518, 27.135], [-0.848, 5.548, 27.128], [-3.388, 6.582, 27.115], [-0.116, 0.35, 27.117], [1.341, 7.106, 27.108], [-1.212, 8.151, 27.125]]}}, {"contact_face": "(0001)", "contact_strains_percent": [-2.5, -3.6], "area_angstrom2": 91.5, "formula": "Ga32In28Os105P61", "electron_barrier_eV": 0.28, "hole_barrier_eV": 1.45, "interface_energy_J_per_m2": 1.73, "k_mesh": [4, 2, 1], "largest_force_eV_per_angstrom": 0.038, "relaxation_settled": true, "thickest_mixed_layer_angstrom": 0.0, "contact_atoms": 105, "contact_atoms_over_3.6_angstrom_from_the_semiconductors": 75, "structure_from_the_learned_potential": {"lattice_angstrom": [[-8.004, 0.0, 0.0], [-4.002, -11.427, 0.0], [-2.689, -0.234, 45.503]], "species": ["Os", "Os", "Os", "Os", "Os", "Os", "Os", "Os", "Os", "Os", "Os", "Os", "Os", "Os", "Os", "Os", "Os", "Os", "Os", "Os", "Os", "Os", "Os", "Os", "Os", "Os", "Os", "Os", "Os", "Os", "P", "P", "P", "P", "P", "Ga", "Ga", "Ga", "Ga", "In", "In", "In", "P", "P", "P", "In", "P", "P", "P", "P", "Ga", "Ga", "P", "Ga", "Ga", "In", "In", "In", "In", "P", "P", "P", "P", "Ga", "P", "Ga", "P", "Ga", "P", "Ga", "P", "P", "In", "P", "In", "P", "In", "P", "In", "Ga", "P", "Ga", "P", "Ga", "P", "Ga", "P", "P", "In", "P", "In", "P", "In", "P", "In", "Ga", "P", "Ga", "P", "Ga", "P", "Ga", "P", "P", "In", "P", "In", "P", "In", "P", "In", "Ga", "P", "Ga", "P", "Ga", "P", "Ga", "P", "P", "P", "P", "P", "In", "In", "In", "In", "Ga", "Ga", "Ga", "Ga", "P", "P", "P", "P", "P", "P", "In", "In", "P", "In", "P", "In", "Ga", "Ga", "Ga", "Ga", "P", "P", "P", "P", "Os", "Os", "Os", "Os", "Os", "Os", "Os", "Os", "Os", "Os", "Os", "Os", "Os", "Os", "Os", "Os", "Os", "Os", "Os", "Os", "Os", "Os", "Os", "Os", "Os", "Os", "Os", "Os", "Os", "Os", "Os", "Os", "Os", "Os", "Os", "Os", "Os", "Os", "Os", "Os", "Os", "Os", "Os", "Os", "Os", "Os", "Os", "Os", "Os", "Os", "Os", "Os", "Os", "Os", "Os", "Os", "Os", "Os", "Os", "Os", "Os", "Os", "Os", "Os", "Os", "Os", "Os", "Os", "Os", "Os", "Os", "Os", "Os", "Os", "Os"], "cartesian_positions_angstrom": [[-4.789, -7.978, -18.417], [-7.456, -3.413, -18.417], [-6.116, -5.69, -18.416], [-7.457, -7.986, -18.417], [-8.797, -5.694, -18.403], [-3.461, -1.114, -18.384], [-6.122, -1.106, -18.379], [-0.782, -1.113, -18.374], [-6.119, -10.254, -18.372], [-4.78, -3.419, -18.359], [-3.457, -5.67, -18.353], [-8.803, -10.27, -18.349], [-2.137, -3.413, -18.346], [-11.444, -10.275, -18.338], [-10.126, -7.986, -18.341], [-7.459, -1.871, -16.296], [-7.462, -6.484, -16.272], [-8.767, -4.161, -16.261], [-6.117, -8.72, -16.26], [-2.113, -1.873, -16.25], [-10.119, -6.442, -16.233], [-3.453, -8.725, -16.226], [-4.792, -1.859, -16.227], [-4.798, -6.486, -16.22], [-8.802, -8.734, -16.214], [-7.442, -11.015, -16.201], [-6.168, -4.161, -16.196], [-4.793, -11.029, -16.186], [-3.459, -4.175, -15.844], [-10.113, -11.067, -15.762], [-6.198, -5.765, -14.439], [-1.832, -3.302, -14.41], [-6.101, -10.16, -14.381], [-5.056, -3.264, -14.377], [-10.164, -9.267, -14.324], [-8.704, -6.764, -14.129], [-3.477, -6.158, -14.079], [-7.764, -0.521, -14.073], [-4.395, -0.439, -14.038], [-6.009, -8.663, -12.22], [-1.968, -2.728, -11.979], [-5.88, -2.863, -11.973], [-4.007, -7.063, -11.962], [-8.086, -7.212, -11.914], [-7.892, -1.308, -11.903], [-10.106, -8.709, -11.836], [-3.981, -1.194, -11.862], [-2.014, -4.412, -10.09], [-5.952, -10.077, -10.06], [-6.013, -4.455, -10.05], [-8.031, -5.737, -10.033], [-4.009, -5.734, -10.001], [-10.007, -10.19, -9.87], [-8.006, -0.007, -9.904], [-3.943, 0.072, -9.891], [-2.007, -2.899, -8.012], [-6.0, -2.876, -8.015], [-5.988, -8.562, -8.008], [-9.998, -8.529, -7.953], [-7.99, -7.005, -8.021], [-3.998, -7.003, -8.004], [-3.986, -1.329, -7.995], [-8.018, -1.352, -7.981], [-8.004, -5.714, -6.003], [-10.005, -10.119, -6.003], [-4.002, -5.714, -6.003], [-6.003, -10.119, -6.003], [-4.002, 0.0, -6.003], [-6.003, -4.406, -6.003], [0.0, 0.0, -6.003], [-2.001, -4.406, -6.003], [-8.004, -7.021, -4.002], [-10.005, -8.57, -4.002], [-4.002, -7.021, -4.002], [-6.003, -8.57, -4.002], [-4.002, -1.308, -4.002], [-6.003, -2.857, -4.002], [-8.004, -1.308, -4.002], [-2.001, -2.857, -4.002], [-8.004, -5.714, -2.001], [-10.005, -10.119, -2.001], [-4.002, -5.714, -2.001], [-6.003, -10.119, -2.001], [-4.002, 0.0, -2.001], [-6.003, -4.406, -2.001], [0.0, 0.0, -2.001], [-2.001, -4.406, -2.001], [-8.004, -7.021, 0.0], [-10.005, -8.57, 0.0], [-4.002, -7.021, 0.0], [-6.003, -8.57, 0.0], [-4.002, -1.308, 0.0], [-6.003, -2.857, 0.0], [-8.004, -1.308, 0.0], [-2.001, -2.857, 0.0], [-8.004, -5.714, 2.001], [-10.005, -10.119, 2.001], [-4.002, -5.714, 2.001], [-6.003, -10.119, 2.001], [-4.002, 0.0, 2.001], [-6.003, -4.406, 2.001], [0.0, 0.0, 2.001], [-2.001, -4.406, 2.001], [-8.004, -7.021, 4.002], [-10.005, -8.57, 4.002], [-4.002, -7.021, 4.002], [-6.003, -8.57, 4.002], [-4.002, -1.308, 4.002], [-6.003, -2.857, 4.002], [-8.004, -1.308, 4.002], [-2.001, -2.857, 4.002], [-8.004, -5.714, 6.003], [-10.005, -10.119, 6.003], [-4.002, -5.714, 6.003], [-6.003, -10.119, 6.003], [-4.002, 0.0, 6.003], [-6.003, -4.406, 6.003], [0.0, 0.0, 6.003], [-2.001, -4.406, 6.003], [-4.009, -7.039, 7.988], [-3.993, -1.318, 7.992], [-7.999, -7.04, 7.999], [-8.022, -1.32, 7.999], [-10.008, -8.558, 7.969], [-6.008, -2.858, 8.001], [-2.007, -2.885, 8.006], [-6.0, -8.594, 8.028], [-3.975, 0.066, 9.906], [-8.019, 0.024, 9.943], [-4.022, -5.765, 9.972], [-8.03, -5.767, 9.99], [-10.009, -10.14, 9.957], [-6.021, -4.49, 9.984], [-2.024, -4.459, 10.038], [-5.994, -10.067, 10.12], [-4.028, -1.299, 11.819], [-7.916, -1.409, 11.852], [-10.03, -8.606, 11.918], [-2.006, -2.804, 11.934], [-4.062, -7.097, 11.96], [-5.914, -2.981, 11.955], [-8.037, -7.037, 12.016], [-6.066, -8.665, 12.325], [-4.436, -0.612, 13.994], [-7.776, -0.661, 14.02], [-3.536, -6.333, 14.09], [-8.656, -6.183, 14.134], [-10.135, -9.446, 14.309], [-6.142, -10.396, 14.326], [-1.935, -3.561, 14.324], [-5.213, -3.584, 14.342], [-6.133, 0.147, 15.731], [-3.529, -4.416, 15.798], [-8.759, -4.402, 16.136], [-0.818, 0.171, 16.143], [-4.818, -2.097, 16.139], [-3.459, 0.179, 16.166], [-6.141, -8.916, 16.183], [-3.472, -8.938, 16.168], [-10.137, -6.685, 16.184], [-8.81, -8.945, 16.18], [-2.135, -2.117, 16.182], [-6.19, -4.437, 16.22], [-4.846, -6.712, 16.24], [-7.482, -2.1, 16.225], [-7.434, -6.716, 16.257], [-10.145, -8.217, 18.298], [-11.462, -10.504, 18.28], [-2.152, -3.648, 18.287], [-3.474, -5.903, 18.308], [-4.798, -3.647, 18.3], [-8.822, -10.5, 18.297], [-6.137, -1.337, 18.304], [-0.801, -1.347, 18.313], [-6.138, -10.483, 18.325], [-8.813, -5.921, 18.337], [-3.481, -1.352, 18.322], [-7.482, -3.642, 18.35], [-4.808, -8.212, 18.376], [-7.473, -8.216, 18.388], [-6.138, -5.93, 18.401], [-8.815, -8.976, 20.537], [-3.468, -8.979, 20.534], [-6.141, 0.172, 20.523], [-6.139, -8.973, 20.55], [-0.799, 0.177, 20.516], [-7.471, -2.105, 20.537], [-3.477, 0.176, 20.514], [-2.139, -2.114, 20.521], [-8.818, -4.392, 20.526], [-4.812, -2.112, 20.516], [-3.472, -4.393, 20.523], [-10.149, -6.682, 20.528], [-6.136, -4.389, 20.535], [-4.794, -6.682, 20.549], [-7.482, -6.682, 20.553], [-8.81, -10.502, 22.724], [-11.478, -10.5, 22.725], [-6.142, -1.353, 22.736], [-6.141, -10.502, 22.724], [-0.805, -1.353, 22.715], [-7.476, -3.639, 22.722], [-3.476, -1.353, 22.716], [-2.142, -3.639, 22.723], [-8.813, -5.922, 22.724], [-4.808, -3.637, 22.724], [-3.474, -5.922, 22.732], [-10.147, -8.212, 22.72], [-6.14, -5.922, 22.726], [-4.806, -8.213, 22.736], [-7.476, -8.213, 22.731], [-8.81, -8.973, 24.901], [-3.479, -8.976, 24.918], [-6.146, 0.177, 24.931], [-6.138, -8.979, 24.92], [-0.806, 0.173, 24.923], [-7.48, -2.116, 24.928], [-3.469, 0.176, 24.927], [-2.139, -2.107, 24.903], [-8.804, -4.394, 24.918], [-4.807, -2.114, 24.919], [-3.483, -4.392, 24.914], [-10.146, -6.684, 24.911], [-6.142, -4.395, 24.918], [-4.816, -6.685, 24.923], [-7.468, -6.679, 24.915]]}, "structure_relaxed_in_r2scan": {"lattice_angstrom": [[-8.004, 0.0, 0.0], [-4.002, -11.427, 0.0], [-2.684, -0.22, 45.504]], "species": ["Os", "Os", "Os", "Os", "Os", "Os", "Os", "Os", "Os", "Os", "Os", "Os", "Os", "Os", "Os", "Os", "Os", "Os", "Os", "Os", "Os", "Os", "Os", "Os", "Os", "Os", "Os", "Os", "Os", "Os", "P", "P", "P", "P", "P", "Ga", "Ga", "Ga", "Ga", "In", "In", "In", "P", "P", "P", "In", "P", "P", "P", "P", "Ga", "Ga", "P", "Ga", "Ga", "In", "In", "In", "In", "P", "P", "P", "P", "Ga", "P", "Ga", "P", "Ga", "P", "Ga", "P", "P", "In", "P", "In", "P", "In", "P", "In", "Ga", "P", "Ga", "P", "Ga", "P", "Ga", "P", "P", "In", "P", "In", "P", "In", "P", "In", "Ga", "P", "Ga", "P", "Ga", "P", "Ga", "P", "P", "In", "P", "In", "P", "In", "P", "In", "Ga", "P", "Ga", "P", "Ga", "P", "Ga", "P", "P", "P", "P", "P", "In", "In", "In", "In", "Ga", "Ga", "Ga", "Ga", "P", "P", "P", "P", "P", "P", "In", "In", "P", "In", "P", "In", "Ga", "Ga", "Ga", "Ga", "P", "P", "P", "P", "Os", "Os", "Os", "Os", "Os", "Os", "Os", "Os", "Os", "Os", "Os", "Os", "Os", "Os", "Os", "Os", "Os", "Os", "Os", "Os", "Os", "Os", "Os", "Os", "Os", "Os", "Os", "Os", "Os", "Os", "Os", "Os", "Os", "Os", "Os", "Os", "Os", "Os", "Os", "Os", "Os", "Os", "Os", "Os", "Os", "Os", "Os", "Os", "Os", "Os", "Os", "Os", "Os", "Os", "Os", "Os", "Os", "Os", "Os", "Os", "Os", "Os", "Os", "Os", "Os", "Os", "Os", "Os", "Os", "Os", "Os", "Os", "Os", "Os", "Os"], "cartesian_positions_angstrom": [[-4.793, -7.975, -18.42], [-7.458, -3.408, -18.4], [-6.114, -5.689, -18.424], [-7.464, -7.984, -18.428], [-8.809, -5.69, -18.415], [-3.466, -1.126, -18.396], [-6.128, -1.113, -18.4], [-0.781, -1.119, -18.387], [-6.125, -10.252, -18.382], [-4.782, -3.42, -18.383], [-3.466, -5.671, -18.376], [-8.808, -10.263, -18.365], [-2.134, -3.405, -18.393], [-11.451, -10.271, -18.37], [-10.128, -7.988, -18.364], [-7.461, -1.871, -16.285], [-7.47, -6.476, -16.295], [-8.789, -4.162, -16.286], [-6.119, -8.733, -16.268], [-2.114, -1.886, -16.258], [-10.127, -6.438, -16.263], [-3.45, -8.733, -16.249], [-4.794, -1.867, -16.26], [-4.808, -6.482, -16.239], [-8.812, -8.728, -16.227], [-7.436, -11.021, -16.24], [-6.169, -4.17, -16.193], [-4.802, -11.034, -16.214], [-3.457, -4.163, -15.81], [-10.107, -11.056, -15.773], [-6.209, -5.787, -14.448], [-1.808, -3.304, -14.416], [-6.098, -10.146, -14.405], [-5.087, -3.238, -14.4], [-10.182, -9.255, -14.354], [-8.729, -6.781, -14.152], [-3.468, -6.157, -14.098], [-7.744, -0.57, -14.095], [-4.386, -0.462, -14.074], [-6.014, -8.676, -12.245], [-1.967, -2.727, -11.976], [-5.888, -2.86, -11.977], [-4.025, -7.062, -11.978], [-8.087, -7.213, -11.93], [-7.895, -1.296, -11.891], [-10.118, -8.688, -11.833], [-3.981, -1.188, -11.881], [-2.02, -4.421, -10.086], [-5.951, -10.066, -10.055], [-6.018, -4.455, -10.047], [-8.032, -5.745, -10.049], [-4.018, -5.74, -10.016], [-10.005, -10.185, -9.876], [-8.006, -0.003, -9.909], [-3.939, 0.073, -9.912], [-2.008, -2.901, -8.033], [-6.003, -2.876, -8.035], [-5.99, -8.56, -8.022], [-9.999, -8.53, -7.972], [-7.993, -7.004, -8.011], [-4.0, -7.002, -7.996], [-3.989, -1.326, -7.99], [-8.02, -1.349, -7.968], [-8.004, -5.714, -6.003], [-10.005, -10.119, -6.003], [-4.002, -5.714, -6.003], [-6.003, -10.119, -6.003], [-4.002, 0.0, -6.003], [-6.003, -4.406, -6.003], [0.0, 0.0, -6.003], [-2.001, -4.406, -6.003], [-8.004, -7.021, -4.002], [-10.005, -8.57, -4.002], [-4.002, -7.021, -4.002], [-6.003, -8.57, -4.002], [-4.002, -1.308, -4.002], [-6.003, -2.857, -4.002], [-8.004, -1.308, -4.002], [-2.001, -2.857, -4.002], [-8.004, -5.714, -2.001], [-10.005, -10.119, -2.001], [-4.002, -5.714, -2.001], [-6.003, -10.119, -2.001], [-4.002, 0.0, -2.001], [-6.003, -4.406, -2.001], [0.0, 0.0, -2.001], [-2.001, -4.406, -2.001], [-8.004, -7.021, 0.0], [-10.005, -8.57, 0.0], [-4.002, -7.021, 0.0], [-6.003, -8.57, 0.0], [-4.002, -1.308, 0.0], [-6.003, -2.857, 0.0], [-8.004, -1.308, 0.0], [-2.001, -2.857, 0.0], [-8.004, -5.714, 2.001], [-10.005, -10.119, 2.001], [-4.002, -5.714, 2.001], [-6.003, -10.119, 2.001], [-4.002, 0.0, 2.001], [-6.003, -4.406, 2.001], [0.0, 0.0, 2.001], [-2.001, -4.406, 2.001], [-8.004, -7.021, 4.002], [-10.005, -8.57, 4.002], [-4.002, -7.021, 4.002], [-6.003, -8.57, 4.002], [-4.002, -1.308, 4.002], [-6.003, -2.857, 4.002], [-8.004, -1.308, 4.002], [-2.001, -2.857, 4.002], [-8.004, -5.714, 6.003], [-10.005, -10.119, 6.003], [-4.002, -5.714, 6.003], [-6.003, -10.119, 6.003], [-4.002, 0.0, 6.003], [-6.003, -4.406, 6.003], [0.0, 0.0, 6.003], [-2.001, -4.406, 6.003], [-4.01, -7.036, 7.981], [-3.995, -1.322, 7.987], [-8.0, -7.037, 7.989], [-8.022, -1.326, 7.986], [-10.008, -8.559, 7.988], [-6.009, -2.863, 8.023], [-2.009, -2.892, 8.029], [-6.001, -8.592, 8.043], [-3.967, 0.056, 9.923], [-8.017, 0.021, 9.945], [-4.029, -5.776, 9.993], [-8.03, -5.772, 10.005], [-10.002, -10.152, 9.947], [-6.024, -4.49, 9.986], [-2.029, -4.466, 10.04], [-5.99, -10.072, 10.104], [-4.027, -1.294, 11.842], [-7.926, -1.386, 11.853], [-10.035, -8.612, 11.91], [-2.003, -2.805, 11.939], [-4.066, -7.115, 11.965], [-5.928, -2.962, 11.953], [-8.037, -7.058, 12.01], [-6.067, -8.685, 12.328], [-4.422, -0.646, 14.039], [-7.781, -0.701, 14.052], [-3.534, -6.363, 14.103], [-8.644, -6.25, 14.145], [-10.129, -9.424, 14.334], [-6.125, -10.354, 14.352], [-1.904, -3.525, 14.341], [-5.242, -3.555, 14.362], [-6.131, 0.171, 15.763], [-3.524, -4.39, 15.766], [-8.781, -4.394, 16.167], [-0.82, 0.183, 16.183], [-4.822, -2.094, 16.178], [-3.446, 0.189, 16.193], [-6.14, -8.914, 16.197], [-3.469, -8.928, 16.178], [-10.142, -6.653, 16.211], [-8.809, -8.936, 16.195], [-2.141, -2.111, 16.194], [-6.165, -4.419, 16.252], [-4.845, -6.686, 16.241], [-7.484, -2.089, 16.213], [-7.441, -6.684, 16.257], [-10.143, -8.207, 18.308], [-11.468, -10.48, 18.309], [-2.153, -3.63, 18.326], [-3.486, -5.894, 18.337], [-4.802, -3.63, 18.34], [-8.818, -10.48, 18.313], [-6.146, -1.328, 18.332], [-0.8, -1.34, 18.323], [-6.138, -10.461, 18.33], [-8.813, -5.91, 18.35], [-3.482, -1.349, 18.339], [-7.48, -3.623, 18.335], [-4.808, -8.188, 18.383], [-7.478, -8.195, 18.391], [-6.132, -5.917, 18.408], [-8.812, -8.97, 20.528], [-3.469, -8.967, 20.518], [-6.141, 0.182, 20.486], [-6.139, -8.963, 20.525], [-0.798, 0.186, 20.52], [-7.472, -2.103, 20.522], [-3.471, 0.186, 20.504], [-2.138, -2.104, 20.519], [-8.811, -4.385, 20.518], [-4.816, -2.103, 20.526], [-3.47, -4.386, 20.501], [-10.145, -6.677, 20.529], [-6.139, -4.378, 20.537], [-4.792, -6.679, 20.543], [-7.482, -6.673, 20.532], [-8.814, -10.481, 22.717], [-11.477, -10.48, 22.729], [-6.144, -1.334, 22.755], [-6.144, -10.481, 22.723], [-0.809, -1.334, 22.712], [-7.479, -3.622, 22.724], [-3.477, -1.336, 22.709], [-2.142, -3.621, 22.735], [-8.813, -5.904, 22.718], [-4.81, -3.622, 22.722], [-3.475, -5.907, 22.741], [-10.149, -8.198, 22.716], [-6.142, -5.906, 22.72], [-4.809, -8.198, 22.746], [-7.48, -8.199, 22.732], [-8.81, -8.964, 24.932], [-3.475, -8.969, 24.935], [-6.141, 0.184, 24.931], [-6.138, -8.97, 24.933], [-0.803, 0.184, 24.965], [-7.477, -2.11, 24.928], [-3.467, 0.184, 24.95], [-2.137, -2.103, 24.915], [-8.806, -4.381, 24.94], [-4.807, -2.104, 24.927], [-3.473, -4.384, 24.912], [-10.14, -6.674, 24.935], [-6.138, -4.39, 24.941], [-4.813, -6.681, 24.939], [-7.468, -6.674, 24.917]]}}, {"contact_face": "(0001)", "contact_strains_percent": [1.5, -5.3], "area_angstrom2": 68.6, "formula": "Ga21In21Os86P43", "electron_barrier_eV": 0.5, "hole_barrier_eV": 1.24, "interface_energy_J_per_m2": 1.72, "rough_electron_barriers_at_the_semiconductors_upper_and_lower_faces_from_the_field_in_its_middle_eV": [0.75, 0.24], "k_mesh": [4, 4, 1], "largest_force_eV_per_angstrom": 0.089, "relaxation_settled": true, "thickest_mixed_layer_angstrom": 0.0, "contact_atoms": 86, "contact_atoms_over_3.6_angstrom_from_the_semiconductors": 65, "structure_from_the_learned_potential": {"lattice_angstrom": [[4.002, 5.714, 0.0], [-8.004, 5.714, 0.0], [-3.657, 0.998, 45.379]], "species": ["Os", "Os", "Os", "Os", "Os", "Os", "Os", "Os", "Os", "Os", "Os", "Os", "Os", "Os", "Os", "Os", "Os", "Os", "Os", "Os", "Os", "Os", "P", "P", "P", "P", "Ga", "Ga", "Ga", "In", "In", "In", "P", "P", "P", "P", "P", "P", "Ga", "Ga", "Ga", "In", "In", "In", "P", "P", "P", "Ga", "P", "Ga", "P", "Ga", "P", "P", "In", "P", "In", "P", "In", "Ga", "P", "Ga", "P", "Ga", "P", "P", "In", "P", "In", "P", "In", "Ga", "P", "Ga", "P", "Ga", "P", "P", "In", "P", "In", "P", "In", "Ga", "P", "Ga", "P", "Ga", "P", "P", "P", "P", "In", "In", "In", "P", "Ga", "Ga", "Ga", "P", "P", "In", "P", "P", "P", "In", "In", "Os", "Os", "Os", "Os", "Os", "Os", "Os", "Os", "Os", "Os", "Os", "Os", "Os", "Os", "Os", "Os", "Os", "Os", "Os", "Os", "Os", "Os", "Os", "Os", "Os", "Os", "Os", "Os", "Os", "Os", "Os", "Os", "Os", "Os", "Os", "Os", "Os", "Os", "Os", "Os", "Os", "Os", "Os", "Os", "Os", "Os", "Os", "Os", "Os", "Os", "Os", "Os", "Os", "Os", "Os", "Os", "Os", "Os", "Os", "Os", "Os", "Os", "Os", "Os"], "cartesian_positions_angstrom": [[-5.688, 5.958, -18.417], [-4.955, 8.558, -18.413], [-3.84, 3.872, -18.405], [1.228, 4.919, -18.37], [-3.114, 6.477, -18.372], [-1.319, 4.404, -18.352], [0.494, 2.298, -18.352], [-2.398, 9.054, -18.366], [-2.023, 1.791, -18.334], [-4.227, 11.162, -18.347], [-0.6, 6.973, -18.327], [-4.215, 5.387, -16.3], [2.692, 4.346, -16.275], [-0.955, 8.528, -16.261], [0.855, 6.418, -16.218], [-2.755, 10.58, -16.236], [-3.501, 8.027, -16.243], [-5.997, 7.494, -16.216], [0.151, 3.861, -16.204], [-2.426, 3.33, -16.163], [-0.587, 1.246, -15.862], [-1.695, 5.951, -15.825], [-5.584, 5.914, -14.449], [0.792, 2.504, -14.402], [-2.112, 7.737, -14.383], [1.746, 7.528, -14.326], [-4.152, 10.837, -14.13], [-3.188, 4.819, -14.092], [-0.06, 5.3, -14.045], [-6.108, 8.529, -12.067], [-1.955, 8.626, -12.035], [-1.91, 2.722, -11.932], [-4.064, 10.042, -11.953], [-3.854, 4.316, -11.906], [-0.023, 4.466, -11.859], [-6.017, 6.954, -10.09], [-1.994, 7.081, -10.027], [2.033, 6.955, -9.938], [-3.954, 5.742, -9.999], [-4.008, 11.358, -9.955], [-0.028, 5.763, -9.912], [-6.01, 8.525, -8.039], [-1.997, 2.871, -7.977], [-1.986, 8.586, -7.978], [-3.991, 4.424, -8.019], [0.01, 4.394, -7.991], [-4.008, 10.079, -7.983], [-4.002, 5.714, -6.003], [-2.001, 7.021, -6.003], [4.002, 5.714, -6.003], [-6.003, 7.021, -6.003], [0.0, 5.714, -6.003], [2.001, 7.021, -6.003], [-4.002, 4.406, -4.002], [-2.001, 8.57, -4.002], [-4.002, 10.119, -4.002], [2.001, 2.857, -4.002], [0.0, 4.406, -4.002], [-2.001, 2.857, -4.002], [-4.002, 5.714, -2.001], [-2.001, 7.021, -2.001], [4.002, 5.714, -2.001], [-6.003, 7.021, -2.001], [0.0, 5.714, -2.001], [2.001, 7.021, -2.001], [-4.002, 4.406, 0.0], [-2.001, 8.57, 0.0], [-4.002, 10.119, 0.0], [2.001, 2.857, 0.0], [0.0, 4.406, 0.0], [-2.001, 2.857, 0.0], [-4.002, 5.714, 2.001], [-2.001, 7.021, 2.001], [4.002, 5.714, 2.001], [-6.003, 7.021, 2.001], [0.0, 5.714, 2.001], [2.001, 7.021, 2.001], [-4.002, 4.406, 4.002], [-2.001, 8.57, 4.002], [-4.002, 10.119, 4.002], [2.001, 2.857, 4.002], [0.0, 4.406, 4.002], [-2.001, 2.857, 4.002], [-4.002, 5.714, 6.003], [-2.001, 7.021, 6.003], [4.002, 5.714, 6.003], [-6.003, 7.021, 6.003], [0.0, 5.714, 6.003], [2.001, 7.021, 6.003], [-4.037, 10.001, 7.939], [0.019, 4.412, 8.0], [-3.992, 4.486, 8.041], [-2.003, 2.938, 7.912], [-1.96, 8.588, 8.009], [-6.059, 8.456, 8.117], [2.086, 6.912, 9.753], [-0.041, 5.839, 9.882], [-3.984, 11.168, 9.973], [-3.947, 5.903, 9.98], [-1.936, 7.25, 10.146], [-6.116, 6.944, 10.206], [-1.898, 2.584, 11.752], [-4.376, 9.685, 12.059], [0.3, 5.01, 12.094], [-3.605, 4.989, 12.16], [-1.682, 8.288, 12.725], [-6.683, 7.498, 12.813], [1.958, 4.446, 13.676], [-0.644, 3.821, 13.876], [-3.292, 3.353, 13.909], [-4.185, 8.044, 13.905], [-3.424, 10.68, 13.933], [-5.043, 5.412, 13.934], [0.194, 6.427, 13.933], [-2.406, 5.904, 13.95], [-1.172, 1.212, 14.031], [-4.604, 9.518, 16.022], [0.86, 3.286, 16.012], [-0.954, 5.369, 16.059], [-2.76, 7.462, 16.061], [-3.526, 4.844, 16.078], [1.598, 5.868, 16.069], [-1.709, 2.769, 16.076], [-5.346, 6.955, 16.07], [-0.274, 7.986, 16.102], [0.155, 0.712, 16.147], [-2.057, 10.026, 16.148], [0.131, 6.429, 18.256], [-0.592, 3.826, 18.242], [-1.33, 1.236, 18.273], [-1.693, 8.504, 18.294], [-2.419, 5.918, 18.258], [-3.151, 3.315, 18.273], [-3.514, 10.578, 18.267], [-4.234, 7.992, 18.264], [-4.965, 5.404, 18.258], [1.948, 4.342, 18.239], [-6.78, 7.489, 18.266], [-0.968, 5.37, 20.437], [-1.695, 2.778, 20.445], [1.58, 5.886, 20.445], [-2.79, 7.447, 20.457], [-3.515, 4.856, 20.448], [-0.239, 7.966, 20.457], [-4.609, 9.526, 20.443], [-5.334, 6.933, 20.451], [-2.06, 10.051, 20.454], [0.849, 3.299, 20.451], [0.124, 0.697, 20.45], [0.125, 6.432, 22.629], [-0.604, 3.838, 22.63], [-1.331, 1.238, 22.63], [-1.694, 8.508, 22.635], [-2.422, 5.912, 22.644], [-3.151, 3.318, 22.632], [-3.51, 10.584, 22.637], [-4.239, 7.987, 22.636], [-4.966, 5.392, 22.64], [1.947, 4.354, 22.635], [-6.786, 7.47, 22.629], [-0.97, 5.382, 24.81], [-1.709, 2.78, 24.812], [1.569, 5.891, 24.812], [-2.793, 7.458, 24.836], [-3.518, 4.85, 24.837], [-0.247, 7.969, 24.822], [-4.605, 9.516, 24.81], [-5.333, 6.928, 24.822], [-2.052, 10.038, 24.827], [0.85, 3.29, 24.805], [0.124, 0.7, 24.814]]}, "structure_relaxed_in_r2scan": {"lattice_angstrom": [[4.002, 5.714, 0.0], [-8.004, 5.714, 0.0], [-3.654, 0.975, 45.346]], "species": ["Os", "Os", "Os", "Os", "Os", "Os", "Os", "Os", "Os", "Os", "Os", "Os", "Os", "Os", "Os", "Os", "Os", "Os", "Os", "Os", "Os", "Os", "P", "P", "P", "P", "Ga", "Ga", "Ga", "In", "In", "In", "P", "P", "P", "P", "P", "P", "Ga", "Ga", "Ga", "In", "In", "In", "P", "P", "P", "Ga", "P", "Ga", "P", "Ga", "P", "P", "In", "P", "In", "P", "In", "Ga", "P", "Ga", "P", "Ga", "P", "P", "In", "P", "In", "P", "In", "Ga", "P", "Ga", "P", "Ga", "P", "P", "In", "P", "In", "P", "In", "Ga", "P", "Ga", "P", "Ga", "P", "P", "P", "P", "In", "In", "In", "P", "Ga", "Ga", "Ga", "P", "P", "In", "P", "P", "P", "In", "In", "Os", "Os", "Os", "Os", "Os", "Os", "Os", "Os", "Os", "Os", "Os", "Os", "Os", "Os", "Os", "Os", "Os", "Os", "Os", "Os", "Os", "Os", "Os", "Os", "Os", "Os", "Os", "Os", "Os", "Os", "Os", "Os", "Os", "Os", "Os", "Os", "Os", "Os", "Os", "Os", "Os", "Os", "Os", "Os", "Os", "Os", "Os", "Os", "Os", "Os", "Os", "Os", "Os", "Os", "Os", "Os", "Os", "Os", "Os", "Os", "Os", "Os", "Os", "Os"], "cartesian_positions_angstrom": [[-5.688, 5.973, -18.411], [-4.959, 8.573, -18.4], [-3.84, 3.892, -18.405], [1.234, 4.927, -18.359], [-3.117, 6.49, -18.39], [-1.313, 4.4, -18.373], [0.49, 2.309, -18.363], [-2.393, 9.065, -18.389], [-2.031, 1.808, -18.341], [-4.23, 11.176, -18.359], [-0.594, 6.989, -18.331], [-4.222, 5.401, -16.323], [2.701, 4.365, -16.268], [-0.97, 8.552, -16.272], [0.868, 6.417, -16.219], [-2.747, 10.589, -16.251], [-3.486, 8.025, -16.269], [-5.992, 7.505, -16.206], [0.153, 3.87, -16.222], [-2.427, 3.335, -16.185], [-0.594, 1.25, -15.832], [-1.703, 5.976, -15.82], [-5.585, 5.944, -14.448], [0.796, 2.542, -14.429], [-2.116, 7.755, -14.405], [1.739, 7.574, -14.348], [-4.157, 10.813, -14.131], [-3.198, 4.788, -14.124], [-0.076, 5.275, -14.061], [-6.121, 8.499, -12.074], [-1.963, 8.622, -12.03], [-1.894, 2.714, -11.926], [-4.077, 10.021, -11.944], [-3.853, 4.307, -11.924], [-0.022, 4.477, -11.868], [-6.018, 6.945, -10.076], [-1.997, 7.077, -10.02], [2.038, 6.951, -9.929], [-3.951, 5.728, -10.02], [-4.004, 11.344, -9.961], [-0.027, 5.766, -9.924], [-6.012, 8.521, -8.052], [-1.996, 2.869, -7.989], [-1.99, 8.583, -7.99], [-3.992, 4.426, -8.017], [0.011, 4.4, -7.989], [-4.011, 10.08, -7.972], [-4.002, 5.714, -6.003], [-2.001, 7.021, -6.003], [4.002, 5.714, -6.003], [-6.003, 7.021, -6.003], [0.0, 5.714, -6.003], [2.001, 7.021, -6.003], [-4.002, 4.406, -4.002], [-2.001, 8.57, -4.002], [-4.002, 10.119, -4.002], [2.001, 2.857, -4.002], [0.0, 4.406, -4.002], [-2.001, 2.857, -4.002], [-4.002, 5.714, -2.001], [-2.001, 7.021, -2.001], [4.002, 5.714, -2.001], [-6.003, 7.021, -2.001], [0.0, 5.714, -2.001], [2.001, 7.021, -2.001], [-4.002, 4.406, 0.0], [-2.001, 8.57, 0.0], [-4.002, 10.119, 0.0], [2.001, 2.857, 0.0], [0.0, 4.406, 0.0], [-2.001, 2.857, 0.0], [-4.002, 5.714, 2.001], [-2.001, 7.021, 2.001], [4.002, 5.714, 2.001], [-6.003, 7.021, 2.001], [0.0, 5.714, 2.001], [2.001, 7.021, 2.001], [-4.002, 4.406, 4.002], [-2.001, 8.57, 4.002], [-4.002, 10.119, 4.002], [2.001, 2.857, 4.002], [0.0, 4.406, 4.002], [-2.001, 2.857, 4.002], [-4.002, 5.714, 6.003], [-2.001, 7.021, 6.003], [4.002, 5.714, 6.003], [-6.003, 7.021, 6.003], [0.0, 5.714, 6.003], [2.001, 7.021, 6.003], [-4.046, 9.985, 7.922], [0.016, 4.419, 8.0], [-3.994, 4.497, 8.041], [-2.006, 2.946, 7.917], [-1.953, 8.587, 8.02], [-6.074, 8.447, 8.131], [2.08, 6.91, 9.737], [-0.049, 5.86, 9.894], [-3.994, 11.161, 9.954], [-3.955, 5.923, 9.998], [-1.942, 7.277, 10.163], [-6.137, 6.94, 10.209], [-1.904, 2.535, 11.763], [-4.389, 9.729, 12.082], [0.322, 5.006, 12.114], [-3.563, 4.97, 12.165], [-1.679, 8.28, 12.733], [-6.684, 7.468, 12.8], [1.957, 4.444, 13.721], [-0.642, 3.856, 13.904], [-3.259, 3.338, 13.925], [-4.195, 8.032, 13.892], [-3.404, 10.653, 13.959], [-5.03, 5.393, 13.938], [0.214, 6.424, 13.951], [-2.414, 5.89, 13.968], [-1.164, 1.236, 14.019], [-4.593, 9.506, 16.014], [0.855, 3.28, 16.055], [-0.958, 5.381, 16.053], [-2.772, 7.47, 16.08], [-3.53, 4.85, 16.065], [1.611, 5.87, 16.058], [-1.695, 2.762, 16.072], [-5.342, 6.957, 16.079], [-0.275, 7.978, 16.11], [0.159, 0.694, 16.143], [-2.054, 10.028, 16.161], [0.131, 6.425, 18.231], [-0.598, 3.823, 18.228], [-1.335, 1.229, 18.25], [-1.693, 8.492, 18.263], [-2.42, 5.91, 18.237], [-3.147, 3.305, 18.231], [-3.514, 10.572, 18.259], [-4.239, 7.981, 18.262], [-4.969, 5.398, 18.241], [1.952, 4.337, 18.218], [-6.785, 7.482, 18.241], [-0.962, 5.376, 20.418], [-1.693, 2.78, 20.43], [1.585, 5.883, 20.426], [-2.788, 7.446, 20.435], [-3.507, 4.852, 20.426], [-0.236, 7.97, 20.449], [-4.609, 9.525, 20.414], [-5.328, 6.928, 20.44], [-2.053, 10.052, 20.438], [0.854, 3.302, 20.445], [0.125, 0.696, 20.431], [0.125, 6.429, 22.62], [-0.603, 3.834, 22.615], [-1.327, 1.23, 22.608], [-1.693, 8.506, 22.588], [-2.423, 5.908, 22.641], [-3.147, 3.311, 22.609], [-3.511, 10.579, 22.623], [-4.238, 7.981, 22.623], [-4.968, 5.391, 22.622], [1.947, 4.351, 22.615], [-6.782, 7.467, 22.601], [-0.966, 5.381, 24.788], [-1.697, 2.778, 24.796], [1.577, 5.891, 24.795], [-2.783, 7.454, 24.819], [-3.51, 4.842, 24.812], [-0.242, 7.964, 24.81], [-4.596, 9.506, 24.798], [-5.324, 6.918, 24.826], [-2.046, 10.032, 24.801], [0.857, 3.288, 24.788], [0.127, 0.696, 24.792]]}}], "run_times": ["structure search with the learned potential PET-MAD, 4 runs (154 to 226 atoms): 511 to 683 s each on 16 vCPUs (Intel Xeon).", "r²SCAN relaxation in our DFT code, 2 runs (171 to 177 atoms): 576 to 628 s each on 16 vCPUs (Intel Xeon).", "r²SCAN single point in our DFT code (177 atoms): 1,066 s on 60 vCPUs (AMD EPYC).", "r²SCAN relaxation in our DFT code (226 atoms): 733 s on 60 vCPUs (AMD EPYC).", "r²SCAN single point in our DFT code, 2 runs (171 to 226 atoms): 281 to 350 s each on 60 vCPUs (AMD EPYC)."]}